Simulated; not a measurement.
{"formula": "Sc2Rh3Ir3", "space_group": "Pmmm", "property": "plasma frequency and Fermi velocity", "method": {"name": "r²SCAN", "program": "The DFT code and BoltzTraP2 26.3.1", "known_error": "In our tests on 28 metals, its plasma frequencies missed the measured ones by 13% in the median and were mostly too high, most of all in the magnets Fe and FeSn, at 1.7 and 2.6 times the measured."}, "notes": ["BoltzTraP2 interpolated the bands from 14712 irreducible k-points. The sums over the Fermi surface are at 300 K, without spin–orbit coupling. The plasma frequency is Drude's, unscreened. All electrons are taken to have one mean free path λ, which isn't calculated. Correlations that make electrons heavier are left out."], "values": {"plasma_frequency_eV": 5.3, "rms_fermi_velocity_1e5_m_per_s": 4.02, "resistivity_times_mean_free_path_1e-16_ohm_m2": 8.07, "lowest_plasma_frequency_eV": 5.07, "highest_plasma_frequency_eV": 5.52, "resistivity_times_mean_free_path_along_best_axis_1e-16_ohm_m2": 7.49, "resistivity_times_mean_free_path_along_worst_axis_1e-16_ohm_m2": 8.84}, "structure": {"cell": {"a": 3.9, "b": 3.937, "c": 7.771}, "sites": [["Sc", "2q", 0, 0, 0.2487], ["Rh", "1b", 0.5, 0, 0], ["Rh", "1d", 0.5, 0, 0.5], ["Rh", "1e", 0, 0.5, 0], ["Ir", "1g", 0, 0.5, 0.5], ["Ir", "2t", 0.5, 0.5, 0.2509]], "relaxed_in": "r²SCAN", "starting_structure": "a calculated one from the Alexandria database"}, "ground_state": {"method": "r²SCAN", "program": "dft", "energy_above_hull_meV_per_atom": 6, "magnetic_order": "none"}, "notes_on_the_results": {"notes": ["The plasma frequency is 5.52 eV along a, 5.31 along c and 5.07 along b, with a root mean square of 5.30. On their own k-mesh, these sums have 0.99 states per eV and atom at the Fermi level.", "The resistivity times λ is 7.49 × 10⁻¹⁶ Ω m² along a, 8.00 along c and 8.84 along b, with a harmonic mean of 8.07."]}, "run_times": {"this_property": ["r²SCAN single point with band energies (8 atoms, 392 k-points, bands at 117 k-points): 18 s on 4 vCPUs (AMD EPYC).", "r²SCAN single point with band energies, 27 runs (8 atoms, 392 k-points): from 6 s (bands at 320 k-points) to 44 s (bands at 1,132 k-points) on 16 vCPUs, summing to 9.1 min.", "BoltzTraP2, band interpolation and Boltzmann transport, 4 runs (8 atoms): from 6 s (10 bands, 117 irreducible k-points) to 28 s (12 bands, 1,956 irreducible k-points) on 4 vCPUs (AMD EPYC), summing to 54 s.", "BoltzTraP2, band interpolation and Boltzmann transport, 2 runs (8 atoms, 12 bands): 2.1 min (5,355 irreducible k-points) and 14 min (14,712 irreducible k-points) on 32 vCPUs.", "Together these used 11 vCPU-hours."]}}